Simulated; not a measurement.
{"formula": "MnPd14Ge", "space_group": "Amm2", "property": "relaxed structure and formation energy", "method": {"name": "r²SCAN", "program": "dft", "known_error": "On magnetic metals in our tests, it missed measured formation enthalpies by 0.08 eV per atom and volumes by 2% on average. Its competing phases and elements may have used any of our builds. Put on one zero, their energies agreed within 0.13 meV per atom in nine of ten, but about one magnetic run in fifty ended in another state."}, "notes": ["A learned potential took the relaxation's first steps, and DFT finished it. No distortion of lower symmetry was looked for, except any that an order of spins or orbitals brings, so the crystal may be unstable against one.", "The hull is built from a list of measured and predicted phases of these elements, in the same method. Most of those were relaxed by a learned potential and then loosely by DFT, which in a few left the potential's cell as it was.", "In our tests the cohesive energies of 22 transition metals missed by 0.4 eV per atom on average, and a compound carries its elements' errors in proportion.", "The states at the Fermi level are averaged over about 0.1 eV.", "A label such as Pd1 counts that element's sites, in the structure's order.", "Our list of phases has no other structure of this formula, so none was compared.", "r²SCAN can give a metal moments that are too large, or that the real one lacks, and can choose the wrong order."], "values": {"formation_energy_eV_per_atom": -0.161, "energy_above_hull_meV_per_atom": 55, "cohesive_energy_eV_per_atom": 4.19, "band_gap_eV": 0.0, "states_at_fermi_level_per_eV_per_atom": 1.23, "unenhanced_sommerfeld_coefficient_mJ_per_K2_per_mol_of_atoms": 2.91, "density_g_per_cm3": 11.26, "volume_Å3_per_atom": 14.9, "magnetic_order": "antiferromagnetic", "kind_of_order_is_decided_in_this_method": true, "net_moment_μB_per_formula_unit": 0.0, "dimensions_of_bonding": 3, "is_polar": true, "nearest_neighbours_Å": {"Pd–Ge": 2.6, "Mn–Pd": 2.63, "Pd–Pd": 2.71}, "neighbours": {"Mn": "10 Pd at 2.63 to 2.83 Å and 2 Ge at 2.83 Å [anticuboctahedron]", "Pd1, Pd2 and Pd6": "12 Pd at 2.71 to 2.89 Å [anticuboctahedron]", "Pd3": "11 Pd at 2.72 to 2.83 Å and 1 Mn at 2.83 Å [cuboctahedron]", "Pd4": "11 Pd at 2.71 to 2.83 Å and 1 Ge at 2.86 Å [cuboctahedron]", "Pd5": "2 Ge at 2.65 and 2.83 Å, 2 Mn at 2.68 and 2.80 Å and 8 Pd at 2.71 to 2.86 Å [anticuboctahedron]", "Pd7": "1 Ge at 2.60 Å, 1 Mn at 2.63 Å and 10 Pd at 2.73 to 2.89 Å [cuboctahedron]", "Ge": "10 Pd at 2.60 to 2.86 Å and 2 Mn at 2.83 Å [anticuboctahedron]"}, "lowest_mixture_of_other_formulas": [{"formula": "MnPd10", "space_group": "C2/m", "share_of_atoms": 0.458, "formation_energy_eV_per_atom": -0.144, "structure_is_by_analogy": true}, {"formula": "Pd5Ge", "space_group": "C2/m", "share_of_atoms": 0.375, "formation_energy_eV_per_atom": -0.31, "structure_is_from": "the Materials Project"}, {"formula": "MnPd7", "space_group": "Fm-3m", "share_of_atoms": 0.167, "formation_energy_eV_per_atom": -0.198, "structure_is_from": "OQMD"}], "energy_above_that_mixture_meV_per_atom": 55}, "structure": {"cell": {"a": 8.973, "b": 5.669, "c": 9.376}, "sites": [["Mn", "2a", 0, 0, 0], ["Pd", "2b", 0.5, 0, 0.1332], ["Pd", "2b", 0.5, 0, 0.6361], ["Pd", "4c", 0.2509, 0, 0.8169], ["Pd", "4c", 0.2525, 0, 0.3121], ["Pd", "4d", 0, 0.248, 0.2582], ["Pd", "4e", 0.5, 0.249, 0.3868], ["Pd", "8f", 0.2358, 0.2447, 0.5629], ["Ge", "2a", 0, 0, 0.4975]], "relaxed_in": "r²SCAN", "before_relaxation": {"source": "a calculated one from the Alexandria database", "space_group": "Amm2", "cell": {"a": 9.059, "b": 5.679, "c": 9.504}, "sites": [["Mn", "2a", 0, 0, 0], ["Pd", "2b", 0.5, 0, 0.1403], ["Pd", "2b", 0.5, 0, 0.6428], ["Pd", "4c", 0.2504, 0, 0.8209], ["Pd", "4c", 0.2522, 0, 0.3171], ["Pd", "4d", 0, 0.2483, 0.2586], ["Pd", "4e", 0.5, 0.2492, 0.3935], ["Pd", "8f", 0.2361, 0.2464, 0.5673], ["Ge", "2a", 0, 0, 0.4989]]}}, "notes_on_the_results": {"notes": ["The formation energy is relative to antiferromagnetic δ-Mn (lower in r²SCAN than its usual form), fcc Pd (ferromagnetic in r²SCAN, unlike the real metal; the moments lower that metal by about 10 meV per Pd atom) and diamond Ge."]}, "run_times": {"relaxation_and_ground_state": ["The learned potential PET-OMat, first guess at the structure, which DFT may not use (16 atoms): 13 s on 4 vCPUs (AMD EPYC).", "r²SCAN single point (16 atoms, 48 k-points, spin-polarised): 64 s on 4 vCPUs (Intel Xeon).", "r²SCAN single point, 11 runs (spin-polarised): from 36 s (16 atoms, 180 k-points, light settings) to 5.7 min (32 atoms, 480 k-points) on 16 vCPUs, summing to 20 min.", "r²SCAN relaxation (16 atoms, 180 k-points, spin-polarised, 6 steps): 90 s on 16 vCPUs (Intel Xeon).", "r²SCAN single point with band energies (32 atoms, 480 k-points, bands at 108 k-points, spin-polarised): 6.7 min on 16 vCPUs (Intel Xeon).", "Together these used 7.7 vCPU-hours."]}}